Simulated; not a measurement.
{"formula": "VCo", "space_group": "Pm-3m", "property": "magnetic ground state among collinear orders", "method": {"name": "r²SCAN", "program": "dft", "known_error": "On metals of V to Ni other than oxides and halides in our tests, it told rightly whether a magnet has a net moment or is an antiferromagnet in 82 of 96, made strong magnets' net moments 14% too large on average, and gave moments to 13 of 22 that have no magnetic order. Its competing phases and elements may have used one too. Put on one zero, their energies agreed within 0.13 meV per atom in nine of ten, but about one magnetic run in fifty ended in another state."}, "notes": ["The moments are spins alone, and a site's is that within a sphere whose radius is about 0.4 of its atom's shortest bond.", "The polarisation is averaged over about 0.1 eV.", "Moments that are too large can reverse the polarisation's sign, as they do in iron.", "In our tests r²SCAN made most magnetic metals' net moments too large, a few by over half. A weak moment can be several times too large, and even a large one may not be real."], "caution": "Some of these results are doubtful; see the notes after them.", "values": {"magnetic_order": "ferromagnetic", "kind_of_order_is_decided_in_this_method": true, "net_moment_μB_per_formula_unit": 1.97, "magnetisation_T": 0.95, "site_moments_μB": {"V": 0.48, "Co": 1.56}, "spin_polarisation_at_fermi_level_percent": 63, "list_of_orders": [{"order": "parallel spins", "energy_meV_per_magnetic_atom": 0}, {"order": "spins opposed in 1/4 of the Co–V pairs at 2.50 Å and 1/3 of the Co–Co pairs at 2.89 Å (0.6 μB on V)", "energy_meV_per_magnetic_atom": 57}, {"order": "spins opposed in 1/4 of the Co–V pairs at 2.50 Å and half of the Co–Co pairs at 2.89 Å (0.3 μB on V)", "energy_meV_per_magnetic_atom": 59}]}, "structure": {"cell": {"a": 2.889}, "sites": [["V", "1a", 0, 0, 0], ["Co", "1b", 0.5, 0.5, 0.5]], "relaxed_in": "r²SCAN", "starting_structure": "a calculated one from the Materials Project"}, "ground_state": {"method": "r²SCAN", "program": "dft", "energy_above_hull_meV_per_atom": 0}, "notes_on_the_results": {"notes": ["By their coarse meshes of k-points, the list's energies can be several meV off.", "This is the lowest state found from 11 collinear starts. The list's distances and energies, per Co, are from rougher runs with fewer k-points, on the structure relaxed from parallel spins. With the two compared states relaxed and with the full k-points, the best other state of short period (spins opposed in 2/3 of the Co–Co pairs at 2.89 Å) lies 77 meV per Co higher. An order that turns over less often, as with two layers up and two down, lies closer to parallel spins, at +41 meV per Co with the full k-points, but isn't counted as the best other state. The list leaves out further states, from +78 up."]}}